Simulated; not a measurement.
{"formula": "CsTbSiS4", "space_group": "P2_12_12_1", "property": "phonon spectrum", "method": {"name": "harmonic phonons by finite displacements in r²SCAN+rVV10", "program": "Our DFT code for the forces and phonopy 4.13 for the interpolation, with our own scripts for the force constants and sums", "known_error": "In our tests of r²SCAN on insulators without moments, the highest optical frequency at Γ, without any longitudinal shift, was typically 1.3% from the measured one (91 crystals) and the entropy at 298 K 1.2% (62), with nine in ten within about 6 and 4%, but one soft polar mode was 30% too low."}, "notes": ["The force constants are from frozen waves at 8 distinct wavevectors, on a superlattice that is at least 12 Å across.", "The LO–TO splitting is from Born charges and ε∞ found by perturbation theory in our DFT code with r²SCAN.", "The optical frequencies at Γ are without the shift of the longitudinal modes.", "The sums over the modes are given whether or not the crystal survives to each temperature, and leave out anharmonicity and thermal expansion.", "The sums also lack the part of the 4f electrons that are held in the core.", "An instability between the calculated wavevectors could be missed, as could a weak one to a uniform strain.", "The Debye temperature is that of a Debye spectrum with the same mean frequency, and can lie far from the usual one, which rests on the sound waves.", "The dispersion's lines are in the reciprocal axes of the conventional cell, and run from Γ up to the wave that doubles the primitive cell. A point with * is interpolated, which is least sure for the lowest branches, and can make a real mode imaginary. At ζ = 0 the longitudinal modes have their shift for that direction.", "Wavevectors q are in the reciprocal axes of the conventional cell.", "Our tests of these vibrations against measurement had no crystal with a partly filled 4f shell in the core.", "The remaining notes are on the crystal's structure and ground state.", "Tb is calculated as trivalent, with its 4f electrons held in the core, so their moment and levels are left out. Its PAW file is pslibrary's, regenerated with an added f projector that was set by agreement with VASP.", "The gap in r²SCAN+rVV10 is usually too narrow, but the 4f levels that are left out, above all Pr's and Tb's, can really lie inside a wide gap, and make the real one narrower still."], "structure": {"cell": {"a": 6.318, "b": 6.667, "c": 17.575}, "sites": [["Cs", "4a", -0.0016, 0.01, 0.0315], ["Tb", "4a", 0.2072, 0.5177, 0.7281], ["Si", "4a", 0.2102, 0.0196, 0.3337], ["S", "4a", 0.0547, 0.5153, 0.0945], ["S", "4a", 0.0666, 0.7477, 0.8544], ["S", "4a", 0.1043, 0.246, 0.8456], ["S", "4a", 0.111, 0.0722, 0.2202]], "relaxed_in": "r²SCAN+rVV10", "starting_structure": "a measured one from the Crystallography Open Database"}, "values": {"has_imaginary_modes": false, "highest_frequency_cm-1": 588, "optical_frequencies_at_gamma_cm-1": [20, 25, 31, 38, 40, 41, 43, 50, 55, 55, 58, 66, 70, 80, 83, 85, 86, 88, 88, 89, 89, 103, 104, 128, 128, 136, 137, 147, 148, 149, 150, 152, 153, 156, 158, 158, 159, 168, 173, 177, 177, 188, 189, 193, 194, 207, 208, 225, 225, 228, 228, 240, 241, 252, 253, 264, 268, 276, 276, 279, 279, 293, 294, 298, 301, 407, 407, 409, 410, 501, 501, 504, 504, 536, 537, 544, 547, 563, 565, 568, 571], "highest_longitudinal_frequency_at_gamma_cm-1": 588, "frequencies_at_zone_boundary_cm-1": {"q = (0, 0, 1/2)": [12, 12, 16, 16, 32, 32, 36, 36, 40, 40, 49, 49, 57, 57, 68, 68, 83, 83, 88, 88, 89, 89, 91, 91, 103, 103, 128, 128, 136, 136, 147, 147, 150, 150, 153, 153, 158, 158, 159, 159, 174, 174, 177, 177, 188, 188, 194, 194, 208, 208, 225, 225, 228, 228, 241, 241, 253, 253, 268, 268, 276, 276, 279, 279, 294, 294, 302, 302, 407, 407, 410, 410, 501, 501, 504, 504, 537, 537, 548, 548, 565, 565, 574, 574], "q = (0, 1/2, 0)": [34, 34, 36, 36, 49, 49, 53, 53, 58, 58, 60, 60, 62, 62, 67, 67, 73, 73, 80, 80, 82, 82, 85, 85, 133, 133, 135, 135, 139, 139, 139, 139, 148, 148, 149, 149, 157, 157, 159, 159, 180, 180, 181, 181, 202, 202, 202, 202, 221, 221, 222, 222, 237, 237, 237, 237, 258, 258, 258, 258, 281, 281, 281, 281, 285, 285, 287, 287, 404, 404, 404, 404, 515, 515, 518, 518, 539, 539, 540, 540, 559, 559, 563, 563], "q = (0, 1/2, 1/2)": [34, 34, 36, 36, 51, 51, 51, 51, 58, 58, 60, 60, 62, 62, 65, 65, 74, 74, 80, 80, 83, 83, 85, 85, 133, 133, 135, 135, 139, 139, 140, 140, 148, 148, 149, 149, 157, 157, 159, 159, 180, 180, 181, 181, 202, 202, 202, 202, 221, 221, 221, 221, 237, 237, 237, 237, 258, 258, 258, 258, 281, 281, 281, 281, 286, 286, 287, 287, 404, 404, 404, 404, 515, 515, 518, 518, 539, 539, 539, 539, 560, 560, 563, 563], "q = (1/2, 0, 0)": [34, 34, 39, 39, 42, 42, 46, 46, 50, 50, 53, 53, 65, 65, 70, 70, 80, 80, 80, 80, 90, 90, 93, 93, 107, 107, 125, 125, 138, 138, 138, 138, 154, 154, 154, 154, 161, 161, 167, 167, 168, 168, 173, 173, 193, 193, 194, 194, 205, 205, 223, 223, 233, 233, 237, 237, 250, 250, 252, 252, 276, 276, 290, 290, 299, 299, 306, 306, 407, 407, 408, 408, 500, 500, 506, 506, 536, 536, 545, 545, 573, 573, 585, 585], "q = (1/2, 1/2, 0)": [34, 34, 35, 35, 57, 57, 59, 59, 63, 63, 64, 64, 72, 72, 73, 73, 76, 76, 76, 76, 90, 90, 91, 91, 126, 126, 126, 126, 136, 136, 136, 136, 152, 152, 152, 152, 163, 163, 163, 163, 186, 186, 186, 186, 200, 200, 200, 200, 220, 220, 220, 220, 239, 239, 239, 239, 243, 243, 243, 243, 280, 280, 281, 281, 294, 294, 294, 294, 403, 403, 403, 403, 515, 515, 515, 515, 536, 536, 537, 537, 568, 568, 569, 569], "q = (1/2, 1/2, 1/2)": [34, 34, 34, 34, 58, 58, 58, 58, 64, 64, 64, 64, 73, 73, 73, 73, 76, 76, 76, 76, 90, 90, 90, 90, 126, 126, 126, 126, 136, 136, 136, 136, 152, 152, 152, 152, 163, 163, 163, 163, 186, 186, 186, 186, 200, 200, 200, 200, 220, 220, 220, 220, 239, 239, 239, 239, 243, 243, 243, 243, 281, 281, 281, 281, 294, 294, 294, 294, 403, 403, 403, 403, 515, 515, 515, 515, 536, 536, 536, 536, 569, 569, 569, 569], "q = (1/2, 0, 1/2)": [35, 35, 36, 36, 43, 43, 47, 47, 52, 52, 57, 57, 57, 57, 75, 75, 78, 78, 80, 80, 90, 90, 93, 93, 107, 107, 125, 125, 138, 138, 138, 138, 154, 154, 154, 154, 161, 161, 167, 167, 168, 168, 173, 173, 193, 193, 194, 194, 205, 205, 223, 223, 233, 233, 237, 237, 250, 250, 252, 252, 276, 276, 290, 290, 299, 299, 306, 306, 407, 407, 408, 408, 500, 500, 506, 506, 536, 536, 545, 545, 573, 573, 585, 585]}, "dispersion_cm-1": {"(ζ, 0, 0)": {"ζ = 0": [0, 0, 0, 20, 25, 31, 40, 41, 41, 43, 50, 55, 55, 58, 66, 70, 81, 83, 85, 86, 88, 89, 89, 89, 103, 104, 128, 128, 136, 137, 147, 148, 149, 151, 152, 156, 158, 158, 159, 166, 168, 177, 177, 188, 189, 193, 194, 194, 207, 208, 225, 226, 228, 228, 241, 241, 252, 253, 264, 269, 276, 276, 279, 291, 293, 294, 298, 308, 407, 407, 409, 410, 501, 501, 504, 504, 536, 537, 544, 559, 563, 565, 568, 588], "ζ = 1/4*": [22, 26, 30, 35, 36, 36, 40, 44, 51, 53, 54, 54, 56, 59, 67, 69, 78, 81, 84, 84, 85, 86, 94, 95, 105, 105, 126, 126, 136, 136, 142, 143, 150, 151, 154, 156, 160, 162, 163, 165, 169, 175, 175, 178, 192, 193, 194, 197, 207, 207, 224, 224, 232, 233, 237, 238, 246, 251, 257, 260, 274, 279, 291, 292, 293, 294, 305, 308, 406, 406, 409, 409, 500, 500, 505, 505, 536, 536, 546, 549, 568, 572, 578, 587], "ζ = 1/2": [34, 34, 39, 39, 42, 42, 46, 46, 50, 50, 53, 53, 65, 65, 70, 70, 80, 80, 80, 80, 90, 90, 93, 93, 107, 107, 125, 125, 138, 138, 138, 138, 154, 154, 154, 154, 161, 161, 167, 167, 168, 168, 173, 173, 193, 193, 194, 194, 205, 205, 223, 223, 233, 233, 237, 237, 250, 250, 252, 252, 276, 276, 290, 290, 299, 299, 306, 306, 407, 407, 408, 408, 500, 500, 506, 506, 536, 536, 545, 545, 573, 573, 585, 585]}, "(0, ζ, 0)": {"ζ = 0": [0, 0, 0, 20, 25, 31, 38, 40, 41, 43, 50, 55, 55, 58, 66, 70, 81, 83, 85, 86, 88, 88, 89, 89, 104, 118, 128, 128, 137, 140, 147, 148, 149, 150, 152, 153, 156, 158, 159, 161, 168, 173, 177, 181, 188, 193, 193, 194, 207, 210, 225, 225, 228, 235, 240, 241, 252, 257, 264, 268, 276, 279, 279, 281, 293, 294, 298, 301, 407, 407, 409, 410, 501, 504, 504, 524, 536, 542, 544, 547, 563, 565, 568, 571], "ζ = 1/4*": [21, 26, 32, 34, 38, 40, 40, 44, 47, 50, 59, 60, 61, 64, 64, 69, 77, 79, 80, 83, 83, 84, 88, 88, 119, 124, 134, 135, 135, 137, 146, 147, 148, 150, 151, 152, 157, 158, 159, 160, 172, 173, 182, 183, 195, 195, 196, 197, 213, 214, 224, 225, 232, 235, 240, 241, 255, 257, 262, 263, 277, 279, 280, 281, 289, 290, 293, 296, 405, 405, 407, 407, 508, 510, 511, 523, 537, 541, 542, 544, 561, 562, 565, 567], "ζ = 1/2": [34, 34, 36, 36, 49, 49, 53, 53, 58, 58, 60, 60, 62, 62, 67, 67, 73, 73, 80, 80, 82, 82, 85, 85, 133, 133, 135, 135, 139, 139, 139, 139, 148, 148, 149, 149, 157, 157, 159, 159, 180, 180, 181, 181, 202, 202, 202, 202, 221, 221, 222, 222, 237, 237, 237, 237, 258, 258, 258, 258, 281, 281, 281, 281, 285, 285, 287, 287, 404, 404, 404, 404, 515, 515, 518, 518, 539, 539, 540, 540, 559, 559, 563, 563]}, "(0, 0, ζ)": {"ζ = 0": [0, 0, 0, 20, 25, 31, 38, 40, 41, 43, 50, 55, 55, 58, 66, 70, 81, 83, 85, 88, 88, 89, 89, 95, 103, 104, 128, 128, 136, 137, 147, 148, 150, 151, 153, 154, 158, 158, 159, 160, 173, 175, 177, 177, 188, 189, 193, 194, 207, 208, 225, 225, 228, 228, 240, 241, 252, 253, 268, 268, 276, 276, 279, 279, 293, 294, 301, 302, 407, 407, 409, 410, 501, 501, 504, 505, 536, 537, 547, 548, 563, 568, 571, 575], "ζ = 1/4*": [6, 8, 16, 18, 22, 33, 37, 40, 41, 45, 45, 52, 56, 58, 67, 70, 82, 83, 86, 88, 88, 89, 89, 94, 103, 104, 128, 128, 136, 137, 147, 147, 150, 151, 153, 153, 158, 158, 159, 160, 173, 175, 177, 177, 188, 189, 193, 194, 207, 208, 225, 225, 228, 228, 241, 241, 253, 253, 268, 268, 276, 276, 279, 279, 293, 294, 301, 302, 407, 407, 409, 410, 501, 501, 504, 504, 536, 537, 547, 548, 564, 567, 572, 575], "ζ = 1/2": [12, 12, 16, 16, 32, 32, 36, 36, 40, 40, 49, 49, 57, 57, 68, 68, 83, 83, 88, 88, 89, 89, 91, 91, 103, 103, 128, 128, 136, 136, 147, 147, 150, 150, 153, 153, 158, 158, 159, 159, 174, 174, 177, 177, 188, 188, 194, 194, 208, 208, 225, 225, 228, 228, 241, 241, 253, 253, 268, 268, 276, 276, 279, 279, 294, 294, 302, 302, 407, 407, 410, 410, 501, 501, 504, 504, 537, 537, 548, 548, 565, 565, 574, 574]}}, "density_of_states": {"bin_width_cm-1": 40, "percent_of_modes": [6, 16, 8, 14, 12, 10, 7, 7, 0, 0, 5, 0, 5, 5, 5]}, "mean_frequency_cm-1": 220, "mean_frequency_by_element_cm-1": {"Cs": 56, "Tb": 102, "Si": 403, "S": 245}, "debye_temperature_of_the_mean_frequency_K": 423, "widest_gap_cm-1": 95, "branch_groups": [{"branches": 24, "range_cm-1": [0, 95], "kinetic_energy_percent": {"Cs": 49, "Tb": 35, "S": 14}}, {"branches": 44, "range_cm-1": [103, 308], "kinetic_energy_percent": {"S": 82}}, {"branches": 4, "range_cm-1": [403, 410], "kinetic_energy_percent": {"S": 100}}, {"branches": 4, "range_cm-1": [499, 524], "kinetic_energy_percent": {"Si": 60, "S": 40}}, {"branches": 8, "range_cm-1": [535, 588], "kinetic_energy_percent": {"Si": 64, "S": 36}}], "zero_point_energy_meV_per_atom": 41.0, "vibrational_free_energy_meV_per_atom": {"50 K": 40, "100 K": 36, "200 K": 17, "298 K": -12, "600 K": -141, "1000 K": -370}, "vibrational_entropy_J_per_K_mol_atoms": {"50 K": 5.0, "100 K": 12.2, "200 K": 23.9, "298 K": 32.2, "600 K": 48.5, "1000 K": 61.0}, "isochoric_heat_capacity_J_per_K_mol_atoms": {"50 K": 7.4, "100 K": 13.7, "200 K": 19.7, "298 K": 22.0, "600 K": 24.1, "1000 K": 24.6}, "isochoric_specific_heat_at_298_K_J_per_g_K": 0.344, "mean_on_site_force_constant_N_per_m": {"Cs": 29, "Tb": 129, "Si": 325, "S": 143}, "rms_displacement_along_one_axis_at_298_K_Å": {"Cs": 0.163, "Tb": 0.104, "Si": 0.101, "S": 0.113}, "rms_displacement_along_one_axis_at_0_K_Å": {"Cs": 0.051, "Tb": 0.037, "Si": 0.049, "S": 0.054}, "rms_displacement_by_axis_at_298_K_Å": {"Cs": {"a": 0.211, "b": 0.14, "c": 0.125}, "Tb": {"a": 0.1, "b": 0.101, "c": 0.11}, "Si": {"a": 0.1, "b": 0.097, "c": 0.106}, "S": {"a": 0.113, "b": 0.111, "c": 0.113}}}, "ground_state": {"method": "r²SCAN+rVV10", "program": "our DFT code", "energy_above_hull_meV_per_atom": 0, "magnetic_order_without_4f_moments": "none"}, "notes_on_the_results": {"notes": ["The zone's boundary is listed only where a wave doubles the cell. The softest mode there has 39% of its kinetic energy on Tb, 31% on S and 24% on Cs, and moves the atoms mostly along a."]}, "run_times": {"this_property": ["Our DFT code, r²SCAN+rVV10 single point, 191 runs: from 13 s (28 atoms, 32 k-points) to 69 s (56 atoms, 16 k-points) on 16 vCPUs (AMD EPYC), summing to 2.0 h.", "Our DFT code, r²SCAN DFPT permittivity and Born charges with their ground state (28 atoms, 12 k-points, 72-point k-mesh for the field's response in a reduced basis): 6.3 min on 16 vCPUs (AMD EPYC).", "phonopy, phonon spectrum and thermal properties from given force constants (28 atoms): 5 s on 4 vCPUs (AMD EPYC).", "phonopy, phonon density of states from given force constants (28 atoms): 2 s on 4 vCPUs (AMD EPYC).", "phonopy, phonon dispersion from given force constants (28 atoms): 2 s on 4 vCPUs (AMD EPYC).", "Together these used 33 vCPU-hours."]}}